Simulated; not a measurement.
{"formula": "LiBaF3", "space_group": "Pm-3m", "property": "relaxed structure and ground state", "method": {"name": "BLYP", "program": "dft", "in_general": "The crystal is relaxed with density functional theory in a plane-wave PAW code, using BLYP, a GGA functional, with spin. DFT starts from a learned potential's guess (PET-MAD or PET-OMat) where that lies near the starting structure, and from the starting structure too where the guess goes far. A few collinear magnetic orders are tried wherever a moment survives, and the relaxation keeps the starting symmetry unless such an order lowers it. All this is at 0 K, for perfectly ordered crystals, without zero-point energy, spin–orbit coupling, a Hubbard U or long-range dispersion forces."}, "structure": {"cell": {"a": 4.079}, "sites": [["Li", "1a", 0, 0, 0], ["Ba", "1b", 0.5, 0.5, 0.5], ["F", "3d", 0.5, 0, 0]], "relaxed_in": "BLYP", "starting_structure": "a calculated one from the Materials Project", "before_relaxation": {"space_group": "Pm-3m", "cell": {"a": 3.989}, "sites": [["Li", "1a", 0, 0, 0], ["Ba", "1b", 0.5, 0.5, 0.5], ["F", "3d", 0.5, 0, 0]]}}, "values": {"volume_Å3_per_atom": 13.57, "density_g_per_cm3": 4.92, "formation_energy_eV_per_atom": -3.617, "band_gap_eV": 6.8, "least_direct_gap_eV": 6.8, "magnetic_order": "none"}, "notes_on_the_results": {"notes": ["Relaxed LiBaF₃: space group Pm-3m, 5 atoms in the primitive cell, 13.57 Å³ per atom, 4.92 g/cm³", "Neighbours: Li has 6 F at 2.04 Å [LiF₆ octahedron]. Ba has 12 F at 2.88 Å [BaF₁₂ cuboctahedron]. F has 2 Li at 2.04 Å (180° apart) and 4 Ba at 2.88 Å. The shortest Li–Ba distance is 3.53 Å.", "Formation energy: −3.617 eV per atom, from bcc Li (space group Im-3m), bcc Ba (space group Im-3m) and F₂ molecules.", "Magnetism: no moments survive from a start with parallel spins.", "Band gap (BLYP): 6.80 eV, direct, at Γ."]}, "run_times": {"this_calculation": ["BLYP single point, 2 runs (5 atoms): 2 s (9×9×9 k-mesh) and 3 s (128 k-points, spin-polarised) on 4 vCPUs (AMD EPYC).", "BLYP relaxation (5 atoms, 128 k-points, 5 steps): 3 s on 4 vCPUs (AMD EPYC).", "BLYP single point with band energies, 2 runs (5 atoms, 128 k-points): 3 s (bands at 48 k-points) and 3 s (bands at 9 k-points) on 4 vCPUs (AMD EPYC).", "Together these used 56 vCPU-seconds."]}}